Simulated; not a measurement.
{"formula": "Na4ZnNp3N8", "space_group": "R-3m", "property": "refractive index and optical absorption", "method": {"name": "r²SCAN by independent particles, moved to HSE06's gap, without excitons, local fields, phonons or spin–orbit coupling", "program": "dft", "known_error": "We have no test on magnets, and in our tests on 54 other crystals with direct gaps over 1.2 eV, it missed the refractive index measured below the gap by 3% on average."}, "notes": ["Spin–orbit coupling, which is left out, splits a partly filled f shell, and may change the gap and this spectrum markedly.", "The onsets share the error of HSE06's gap. We have no test on such magnets, and in our tests on four magnetic dioxides of actinides HSE06 missed the measured gap by 0.3 eV on average.", "Coordinates of k are in the reciprocal axes of the conventional cell.", "The remaining notes are on the crystal's structure and ground state.", "One of its competing phases is an azide, and r²SCAN makes azides too stable beside N₂. So an azide can seem stable though the real one would release energy by giving off N₂.", "A partly filled 5f shell has several states in r²SCAN, and a calculation can end in one that is up to 0.1 eV per atom above the lowest, with another gap and another ranking of the magnetic orders.", "The ground state's moments on neptunium are the spins alone, without the orbital moments that spin–orbit coupling brings. The real moments on neptunium, and their order, may be quite different, or they may vanish.", "r²SCAN puts the filled 5f levels of neptunium too high and the empty ones too low, so the real gap may be much wider than r²SCAN's.", "With spin–orbit coupling a gap in r²SCAN is usually too narrow, so it needn't be nearer the real one than the gap without.", "r²SCAN can choose the wrong magnetic order, or give one to a crystal that really has none."], "caution": "Some of these results are doubtful; see the notes after them.", "structure": {"cell": {"a": 6.759, "c": 16.721}, "sites": [["Na", "3a", 0, 0, 0], ["Na", "9e", 0.5, 0, 0], ["Zn", "3b", 0, 0, 0.5], ["Np", "9d", 0.5, 0, 0.5], ["N", "6c", 0, 0, 0.2299], ["N", "18h", 0.1535, 0.8465, 0.1042]], "relaxed_in": "r²SCAN", "starting_structure": "a calculated one from the Alexandria database"}, "values": {"refractive_index_at_long_wavelengths": 2.65, "electronic_permittivity": 7.01, "refractive_index_at_589_nm": 2.92, "refractive_index_at_589_nm_by_polarisation": {"across c": 3.16, "along c": 2.35}, "birefringence_at_long_wavelengths": 0.615, "birefringence_at_589_nm": 0.814, "abbe_number": null, "onset_of_direct_absorption_at_1_per_μm_eV": 2.39, "onset_above_band_gap_eV": 0.46, "onset_of_direct_absorption_at_10_per_μm_eV": 2.89, "direct_absorption_at_589_nm_per_μm": 0.044, "efficiency_of_an_ideal_solar_cell_0.5_μm_thick_by_direct_absorption_percent": 12.3}, "ground_state": {"method": "r²SCAN", "program": "dft", "energy_above_hull_meV_per_atom": 76, "magnetic_order": "ferrimagnetic", "kind_of_order_is_decided_in_this_method": false}, "notes_on_the_results": {"notes": ["Every transition is moved up by 1.06 eV, which makes the least direct gap 2.07 eV, as in HSE06. The band gap in HSE06 is 1.93 eV, and without phonons nothing is absorbed between the two. The calculated cell is nearly 4 copies of a smaller one, whose bands it folds together, so the least direct gap here may be an indirect gap of that smaller cell.", "The transition across r²SCAN's least direct gap, at the zone-boundary point k = (0, 0.5, 1) in this cell's folded zone, is forbidden or nearly so: its Kane energy 2|p|²/m is under 0.01 eV. The first transition at that point whose mean Kane energy is 1 eV or more lies 1.50 eV higher.", "Direct absorption that is under 1 per μm, but can still matter in a thick piece, begins at the least direct gap of 2.07 eV.", "Some polarisation reaches 1 per μm at 2.27 eV, and at 2.52 eV all of them do, a spread of 0.25 eV. By axis, it is first reached at 2.29 eV across c and 2.51 eV along c. In between, the strongest absorption falls back to 1.3 per μm, at 2.38 eV.", "Up to 9 eV, the mean ε₂, smoothed by 0.1 eV, has peaks of 7.3 at 4.0 eV and 7.7 at 6.0 eV.", "Light of 589 nm lies above the direct gap, so the index there is the real part of a complex one, which we haven't tested and which can change fast with the wavelength. The mean index rises by 0.2951 from 656 to 486 nm, for an Abbe number of 6.5, which doesn't count, since the crystal absorbs at or near those wavelengths.", "Sunlight (AM1.5G) offers 16.3 mA/cm² above the band gap of 1.93 eV, of which a film 500 nm thick on a mirror, with no reflection at its front, absorbs 8.3 by direct transitions. With only the radiative loss of a perfect absorber with that gap, a film's efficiency would be 12.3%. That is as uncertain as the absorption near the edge.", "The shift exceeds the gap that it corrects, so the strength of the absorption near the edge is uncertain. Where that absorption is strong, the index is uncertain too, even at long wavelengths. In a magnet one shift for all transitions is crude, and those within an ion's own shell, which colour many such crystals, are missing. With Np, spin–orbit coupling could lower the edge by anything from almost nothing to about 1.2 eV, and no value from this spectrum is corrected for that. If p, d or f levels of Np form a band edge, spin–orbit coupling mixes them, which can brighten a weak or forbidden transition, though not one that parity forbids, and can shrink the spread between polarisations. r²SCAN misplaces the f levels of Np, so the transitions from or to them are unreliable.", "The order of its spins splits polarisations that the given structure makes alike, so the spread of the onsets is unsure, and the birefringence may owe something to that order.", "The remaining notes are on the crystal's structure and ground state.", "The magnetic order is undecided, since the lowest states are too close to rank with confidence."]}, "run_times": {"this_property": ["HSE06 single point with band energies, 2 runs (16 atoms, 3×3×3 k-mesh, bands at 5 k-points, spin-polarised): 2.1 to 3.1 min each on 16 vCPUs (Intel Xeon).", "PBEsol+U single point, 2 runs (16 atoms, 16 k-points, spin-polarised): 21 to 46 s each on 4 vCPUs (Intel Xeon).", "PBEsol+U search for the lowest filling of the orbitals (16 atoms, 16 k-points, spin-polarised, light settings): 39 s on 4 vCPUs (Intel Xeon).", "r²SCAN single point with independent-particle optics, 2 runs (16 atoms, 6×6×6 k-mesh, spin-polarised): 92 s (1 k-point for the optics, 57 empty bands) and 8.6 min (84 empty bands, k·p interpolation between the k-points) on 16 vCPUs (Intel Xeon).", "Together these used 4.2 vCPU-hours."]}}